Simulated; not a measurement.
{"film": "phosphosilicate glass with one P to eight Si", "guest": "Pb", "charge": "0", "method": "Plane-wave PAW DFT in our DFT code, at Γ, in fixed periodic cells with one added atom of the guest. Many starts were proposed by a learned potential, and r²SCAN found every structure here, with a cutoff of 330 eV, coarse grids and a held total spin. Energies are single points at those structures, with a free spin and the program's search for lower electronic states, in r²SCAN, r²SCAN+rVV10 and PBEsol at 570 eV, and in HSE06 and DD-PBE0 at 510 eV. (The cutoffs are smooth, and the program's warnings quote their upper ends, 10% higher.) Another method may prefer another site, spin or path than r²SCAN's. DD-PBE0 is PBE0 with 1/ε∞ of exact exchange, here 0.46. A full shell with a wide gap was tested for a magnetic state only in r²SCAN. There is no spin–orbit coupling, and no thermal or zero-point term. A cell's highest filled and lowest empty Kohn–Sham levels are given where they lie at the guest, shifted for its images, which can put them outside the gap.", "cells": "The film is modelled by 5 periodic cells, with no surface, which were chosen from 12 for a low energy and a wide gap. Each was built from chosen groups, with no dangling bond, by Wooten, Winer and Weaire's bond switching on our own rough springs, at a chosen 2.2 g/cm³, so its chemistry is assumed, and a deposited film has more defects. The learned potential PET-MAD-S 1.6 then relaxed each, with or without a brief anneal, and kept whichever of 50 or more local disturbances lowered it, and r²SCAN+rVV10 relaxed it to zero stress. This record uses 3 of them.", "check_against_measurements": "This film and charge haven't been checked. In the method's main check, which it missed, singly charged ions' barriers in SiO₂ and As₂Se₃ were about a quarter too low. Six looser comparisons were from 56% too low to 31% too high, and four disputed or doubtful measurements were missed by factors of 2 to 9.", "known_errors": "Cells' barriers scatter by a median 21% of their mean. A missed chain leaves a barrier too high, and a missed site too low. Searched twice as hard from another seed, 11 barriers under 2.8 eV moved by a mean of 7% (37% at worst). Higher ones are usually too high: 11 moved by a mean of 12% (39% at worst), mostly downwards. The RPA, at r²SCAN's structures, differed from 113 full shells' barriers by a mean of 4%, and VASP's r²SCAN from 14 barriers by 1%. In cells four times as large, 9 barriers at charge +1 moved by a mean of 1.4%, and 3 other saddles weren't found again. Real films have rarer and deeper traps, and other defects, than a few small cells do.", "film_alone": {"atoms_in_a_cell": {"Si": 32, "P": 4, "O": 74}, "density_g_per_cm3": 2.31, "r²SCAN_permittivity_at_Γ_as_a_median_of_three_cells": {"static": 4.0, "optical": 2.19}, "gap_at_Γ_eV": {"r²SCAN": 6.0, "r²SCAN+rVV10": 5.88, "PBEsol": 5.3, "HSE06": 7.1, "DD-PBE0": 10.04}}, "definitions": "A cell's barrier is the highest top on the lowest chain of hops found that takes the guest from its lowest site to a site at least 10 Å away, and counts from the lowest site. The search, in r²SCAN, pulled the guest from the low sites in many directions, ran elastic bands between some of them, converged the saddles that mattered, and relaxed to both sides of each. The other methods were run only at the first site and r²SCAN's one or two highest tops, so they can miss their own highest. It's that atom's own barrier, with no field and no other defect. The charge is the whole cell's, and the barrier has no correction for its images. The film's strain energy is that of its atoms as they stand, with the guest taken away, over the untouched film. Its lasting change compares the last site with the first, each emptied and relaxed. Two of the film's atoms count as bonded up to 0.33 Å over their covalent radii's sum, unless both are Si, Ge, B or P and they share two or more N, O or C neighbours. A bond is listed as broken or made only if their distance also changes by over 0.5 Å, and a metal's contacts with metals, Si or Ge aren't listed.", "this_charge's_mean_energy_over_the_stablest_at_mid-gap_eV": {"r²SCAN": 0.0, "HSE06": 0.31}, "mean_barrier_eV": {"r²SCAN": 2.86, "r²SCAN+rVV10": 2.83, "PBEsol": 2.57, "HSE06": 2.88, "DD-PBE0": 3.04}, "methods_spread_percent_of_r²SCAN's": 16, "methods_agree_on_the_cells'_order": false, "rates": {"about": "log₁₀ of the rate a second of such a move, from each method's mean barrier, with an assumed prefactor of 10¹³ a second, no field, and the film and the charge unchanged. An error of 0.2 eV is 1.5 powers of ten at 400 °C.", "100 °C": {"r²SCAN": -25.6, "r²SCAN+rVV10": -25.2, "PBEsol": -21.7, "HSE06": -25.9, "DD-PBE0": -28.1, "r²SCAN's_slowest_and_fastest_cells": [-32.1, -21.7]}, "400 °C": {"r²SCAN": -8.4, "r²SCAN+rVV10": -8.2, "PBEsol": -6.2, "HSE06": -8.6, "DD-PBE0": -9.8, "r²SCAN's_slowest_and_fastest_cells": [-12.0, -6.2]}}, "by_cell": {"cell 1": {"search": "9 paths that a learned potential proposed, 293 pulls (56 of them drawing together atoms of the film that had lost a bond) and 3 bands met 147 sites and 38 converged saddles, in 12,292 force calls, of which the last 7,366 gained little or nothing.", "barrier_eV": {"r²SCAN": 3.34, "r²SCAN+rVV10": 3.33, "PBEsol": 2.98, "HSE06": 3.37, "DD-PBE0": 3.61, "r²SCAN in VASP 6.6.1": 3.37}, "r²SCAN": {"lowest_site": {"film's_bonds_changed": {"broken": {"P–O": 1}}, "neighbours_Å": "O 2.19, O 2.34", "guest's_Bader_charge_e": 1.48, "cell's_moment_μB": 0, "highest_filled_level": {"over_the_film's_valence_edge_eV": 1.15, "share_on_the_guest": 0.06}, "lowest_empty_level": {"over_the_film's_valence_edge_eV": 5.05, "share_on_the_guest": 0.54}, "film's_strain_energy_eV": 6.58, "atoms_within_3.6_Å_of_the_guest_xyz": "O 1.61 0.44 -1.41; O -1.14 1.12 -1.70; O -1.23 -1.25 -2.16; O 1.98 -1.53 1.21; O -0.48 2.63 0.83; O 1.51 -2.01 -1.60; O -2.96 -0.67 0.92; P -1.35 0.19 -2.87; P 2.49 -0.71 -1.97; O -1.94 1.21 2.47; Si -0.84 2.39 2.41"}, "highest_top": {"distance_from_the_lowest_site_Å": 8.3, "film's_bonds_changed_since_then": {"made": {"Si–O": 1}}, "neighbours_Å": "O 2.28, O 2.54, O 2.64, O 2.67", "guest's_Bader_charge_e": 1.54, "cell's_moment_μB": 0, "lowest_empty_level": {"over_the_film's_valence_edge_eV": 3.28, "share_on_the_guest": 0.68}, "film's_strain_energy_eV": 7.98, "atoms_within_3.6_Å_of_the_guest_xyz": "O 1.13 1.08 1.66; O 1.85 1.59 -0.72; O -0.60 -1.71 1.91; O -0.24 1.55 -2.15; O -2.17 0.02 -1.74; O -2.49 -1.63 0.15; Si 1.96 2.40 0.76; Si -1.51 -2.66 0.92; O 0.40 3.12 0.72; O -0.42 -3.25 -0.15; Si 1.23 2.24 -2.10; Si -1.81 1.38 -2.55; Si 0.84 1.03 3.28; Si -3.06 -1.27 -1.34"}, "hops": [{"top_eV": 0.65, "neighbours_at_the_top_Å": "O 2.26, O 2.29, O 2.62", "next_site_eV": 0.29, "neighbours_there_Å": "O 2.17, O 2.28, O 2.58", "guest_moves_Å": 3.5, "film's_largest_move_Å": 1.9}, {"top_eV": 2.11, "neighbours_at_the_top_Å": "O 2.05, O 2.59, O 2.70", "next_site_eV": 1.7, "neighbours_there_Å": "O 2.11, O 2.70", "guest_moves_Å": 3.7, "film's_largest_move_Å": 1.0}, {"top_eV": 3.19, "top_is": "the highest point of a pull or a band, as no saddle converged", "neighbours_at_the_top_Å": "O 2.27", "next_site_eV": 1.46, "neighbours_there_Å": "O 2.12, O 2.69", "guest_moves_Å": 0.1, "film's_largest_move_Å": 1.7}, {"top_eV": 2.64, "top_is": "the highest point of a pull or a band, as no saddle converged", "neighbours_at_the_top_Å": "O 2.26, O 2.31, O 2.58", "next_site_eV": 2.04, "neighbours_there_Å": "O 2.23, O 2.40, O 2.48, O 2.69", "guest_moves_Å": 2.3, "film's_largest_move_Å": 0.6}, {"top_eV": 2.38, "top_is": "the highest point of a pull or a band, as no saddle converged", "neighbours_at_the_top_Å": "O 2.23, O 2.50, O 2.61, O 2.64", "next_site_eV": 1.43, "neighbours_there_Å": "O 2.19", "guest_moves_Å": 2.5, "film's_largest_move_Å": 0.6}, {"top_eV": 3.34, "neighbours_at_the_top_Å": "O 2.28, O 2.54, O 2.64, O 2.67", "next_site_eV": 1.5, "neighbours_there_Å": "O 2.17, O 2.36, O 2.46", "guest_moves_Å": 5.3, "film's_largest_move_Å": 0.9, "lesser_sites_passed": 1}], "film's_bonds_changed_at_the_end": "none", "lasting_change_in_the_film_eV": 1.05}}, "cell 2": {"search": "7 paths that a learned potential proposed, 460 pulls (75 of them drawing together atoms of the film that had lost a bond) and 19 bands met 208 sites and 59 converged saddles, in 21,679 force calls, of which the last 4,462 gained little or nothing.", "barrier_eV": {"r²SCAN": 2.68, "r²SCAN+rVV10": 2.62, "PBEsol": 2.4, "HSE06": 2.68, "DD-PBE0": 2.66}, "r²SCAN": {"lowest_site": {"film's_bonds_changed": {"broken": {"P–O": 1}}, "neighbours_Å": "O 2.12, O 2.23, O 2.60, O 2.70", "guest's_Bader_charge_e": 1.43, "cell's_moment_μB": 0, "highest_filled_level": {"over_the_film's_valence_edge_eV": 1.79, "share_on_the_guest": 0.03}, "lowest_empty_level": {"over_the_film's_valence_edge_eV": 5.61, "share_on_the_guest": 0.5}, "film's_strain_energy_eV": 6.7, "atoms_within_3.6_Å_of_the_guest_xyz": "O 1.16 1.77 -0.08; O 0.86 -0.21 -2.05; O -1.46 0.55 -2.08; O 2.46 -1.08 0.26; P -0.12 0.29 -3.13; O 0.83 -2.92 -0.98; Si 0.71 3.28 -0.09; Si 2.36 -2.49 -0.61; O 2.44 0.01 2.64"}, "highest_top": {"distance_from_the_lowest_site_Å": 3.6, "film's_bonds_changed_since_then": {"made": {"P–O": 1}}, "neighbours_Å": "O 2.54, O 2.69, P 3.01", "guest's_Bader_charge_e": 0.4, "cell's_moment_μB": 0.0, "guest's_Hirshfeld_moment_μB": 0.15, "highest_filled_level": {"over_the_film's_valence_edge_eV": 4.19, "share_on_the_guest": 0.57}, "lowest_empty_level": {"over_the_film's_valence_edge_eV": 5.33, "share_on_the_guest": 0.49}, "film's_strain_energy_eV": 1.38, "atoms_within_3.6_Å_of_the_guest_xyz": "O 0.18 1.56 2.00; O -0.74 -2.58 0.13; O 0.47 -0.05 -2.95; P -2.66 -0.11 1.39; O -1.79 -0.77 2.40; O -3.02 -1.01 0.10; O -2.47 1.49 1.38; Si -2.32 -2.43 -0.29; O 2.14 1.85 -1.84; O 2.73 -0.71 -1.86; Si 2.01 0.46 -2.69; O 1.85 -2.84 -0.36; Si -1.30 2.15 2.32; Si 1.68 2.23 2.02; Si 3.00 -1.72 -0.62; O 1.97 2.92 0.58"}, "hops": [{"top_eV": 1.51, "neighbours_at_the_top_Å": "O 2.13, O 2.15", "next_site_eV": 0.8, "neighbours_there_Å": "O 2.12, P 2.70, O 2.71", "guest_moves_Å": 0.8, "film's_largest_move_Å": 2.0}, {"top_eV": 1.83, "top_is": "the highest point of a pull or a band, as no saddle converged", "neighbours_at_the_top_Å": "O 2.15, P 2.60, O 2.70", "next_site_eV": 0.43, "neighbours_there_Å": "O 2.13, O 2.64, P 2.70", "guest_moves_Å": 1.0, "film's_largest_move_Å": 3.3}, {"top_eV": 2.06, "neighbours_at_the_top_Å": "O 2.67, P 3.12", "next_site_eV": 1.36, "neighbours_there_Å": "none (the nearest is O at 2.75)", "guest_moves_Å": 2.0, "film's_largest_move_Å": 1.6, "lesser_sites_passed": 1}, {"top_eV": 2.68, "neighbours_at_the_top_Å": "O 2.54, O 2.69, P 3.01", "next_site_eV": 1.56, "neighbours_there_Å": "O 2.56, Si 2.92", "guest_moves_Å": 5.7, "film's_largest_move_Å": 0.3, "lesser_sites_passed": 3}, {"top_eV": 1.95, "neighbours_at_the_top_Å": "O 2.44, Si 2.71", "next_site_eV": 1.41, "neighbours_there_Å": "O 2.11, Si 2.73", "guest_moves_Å": 3.2, "film's_largest_move_Å": 1.2, "lesser_sites_passed": 1}, {"top_eV": 1.45, "neighbours_at_the_top_Å": "O 2.58", "next_site_eV": 1.5, "neighbours_there_Å": "O 2.37, Si 2.72", "guest_moves_Å": 2.5, "film's_largest_move_Å": 1.2, "lesser_sites_passed": 3}], "film's_bonds_changed_at_the_end": {"made": {"P–O": 1}}, "lasting_change_in_the_film_eV": 0.0}}, "cell 3": {"search": "5 paths that a learned potential proposed, 460 pulls (49 of them drawing together atoms of the film that had lost a bond) and 11 bands met 199 sites and 42 converged saddles, in 21,473 force calls, of which the last 3,992 gained little or nothing.", "barrier_eV": {"r²SCAN": 2.57, "r²SCAN+rVV10": 2.54, "PBEsol": 2.34, "HSE06": 2.6, "DD-PBE0": 2.86}, "r²SCAN": {"lowest_site": {"film's_bonds_changed": {"broken": {"P–O": 1}}, "neighbours_Å": "O 2.19, O 2.26, O 2.44", "guest's_Bader_charge_e": 1.45, "cell's_moment_μB": 0, "highest_filled_level": {"over_the_film's_valence_edge_eV": 1.72, "share_on_the_guest": 0.05}, "lowest_empty_level": {"over_the_film's_valence_edge_eV": 5.58, "share_on_the_guest": 0.5}, "film's_strain_energy_eV": 6.59, "atoms_within_3.6_Å_of_the_guest_xyz": "O 0.06 0.59 -2.11; O -2.11 -0.79 0.12; O -0.40 -2.26 -0.84; O 2.10 -2.09 -0.49; O 1.51 2.45 -1.01; O 1.69 1.70 1.90; P -2.14 -2.17 -0.59; O -0.23 0.48 3.09; Si 0.86 1.90 -2.45; O -0.49 3.10 1.29; Si 0.92 -3.18 -0.75; Si 1.36 0.76 3.20"}, "highest_top": {"distance_from_the_lowest_site_Å": 7.5, "film's_bonds_changed_since_then": {"broken": {"Si–O": 2}, "made": {"Si–O": 3}}, "neighbours_Å": "O 2.38, O 2.46, O 2.51, O 2.65", "guest's_Bader_charge_e": 1.48, "cell's_moment_μB": 0, "lowest_empty_level": {"over_the_film's_valence_edge_eV": 4.6, "share_on_the_guest": 0.56}, "film's_strain_energy_eV": 8.27, "atoms_within_3.6_Å_of_the_guest_xyz": "O 1.27 -1.36 1.49; O 0.69 0.25 -2.34; O 1.59 1.11 1.60; O -1.53 -1.57 1.50; P 1.33 -0.14 2.38; O -1.74 -0.63 -2.11; O -2.18 0.95 1.68; O 0.64 2.61 -1.26; Si -1.62 -0.32 2.54; O -0.12 0.04 3.06; Si 1.60 1.61 -2.14; O 2.76 1.01 -1.22; Si -0.71 0.03 -3.16"}, "hops": [{"top_eV": 1.29, "neighbours_at_the_top_Å": "O 2.21, O 2.25, O 2.69", "next_site_eV": 0.05, "neighbours_there_Å": "O 2.17, O 2.23", "guest_moves_Å": 2.0, "film's_largest_move_Å": 3.0, "lesser_sites_passed": 5}, {"top_eV": 2.22, "neighbours_at_the_top_Å": "O 2.30, O 2.37, O 2.56, O 2.71", "next_site_eV": 0.66, "neighbours_there_Å": "O 2.32, O 2.33", "guest_moves_Å": 6.0, "film's_largest_move_Å": 1.1, "lesser_sites_passed": 2}, {"top_eV": 2.0, "neighbours_at_the_top_Å": "O 2.34, O 2.56, O 2.65, O 2.70", "next_site_eV": 0.93, "neighbours_there_Å": "O 2.23, O 2.47", "guest_moves_Å": 2.1, "film's_largest_move_Å": 3.1, "lesser_sites_passed": 1}, {"top_eV": 2.57, "neighbours_at_the_top_Å": "O 2.38, O 2.46, O 2.51, O 2.65", "next_site_eV": 0.72, "neighbours_there_Å": "O 2.34, O 2.41, O 2.65", "guest_moves_Å": 6.8, "film's_largest_move_Å": 4.2}, {"top_eV": 2.43, "neighbours_at_the_top_Å": "O 2.48, O 2.60, O 2.70, P 2.75", "next_site_eV": 0.85, "neighbours_there_Å": "O 2.46, Si 2.77", "guest_moves_Å": 1.0, "film's_largest_move_Å": 2.8, "lesser_sites_passed": 5}, {"top_eV": 2.54, "neighbours_at_the_top_Å": "O 2.46, O 2.59", "next_site_eV": 2.21, "neighbours_there_Å": "O 2.41, O 2.56, Si 2.75", "guest_moves_Å": 4.5, "film's_largest_move_Å": 1.4, "lesser_sites_passed": 2}], "film's_bonds_changed_at_the_end": {"broken": {"Si–O": 2}, "made": {"Si–O": 2, "P–O": 1}}, "lasting_change_in_the_film_eV": 0.0}}}, "doubts": ["Some of these results are doubtful; see the notes after them."], "notes_on_the_results": {"doubts": ["In cell 1 the guest leaves the film damaged, so a lower way probably exists, which may be a collective one.", "In cell 3 the guest leaves the film damaged, so a lower way probably exists, which may be a collective one."]}, "run_times": ["further relaxations at one charge, in r²SCAN at the searches' cutoff, in our DFT code, 3 runs (111 atoms): 73 to 75 s each on one H100.", "a stretch of the search for hops, in r²SCAN at the searches' cutoff, in our DFT code, 6 runs (111 atoms): 339 to 1,994 s each on one H100.", "searches for saddles and their ends with a learned potential, and not DFT, 6 runs (111 atoms): 121 to 320 s each on one shared H100.", "saddles from proposed paths, in r²SCAN at the searches' cutoff, in our DFT code, 3 runs (111 atoms): 86 to 255 s each on one H100.", "single points in r²SCAN, with the search for lower states, in our DFT code, 11 runs (110 to 111 atoms): 72 to 1,634 s each on 8 vCPUs (AMD EPYC 9755).", "single points in r²SCAN, then r²SCAN+rVV10, then PBEsol, with the search for lower states, in our DFT code, 8 runs (111 atoms): 170 to 558 s each on 8 vCPUs (AMD EPYC 9755).", "single points in HSE06, then DD-PBE0, with the search for lower states, in our DFT code, 8 runs (111 atoms): 28 to 65 s each on one H100.", "relaxations of the film with the guest taken out, in r²SCAN at the searches' cutoff, in our DFT code, 3 runs (110 atoms): 221 to 499 s each on 4 vCPUs (AMD EPYC 9755).", "bands that could complete a lower chain, in r²SCAN at the searches' cutoff, in our DFT code, 2 runs (111 atoms): 39 to 59 s each on one H100."]}